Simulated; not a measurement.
{"formula": "Ba2YWO6", "space_group": "C2/m", "property": "band gap and magnetic moments under pressure", "method": {"name": "r²SCAN+U (U = 3 eV on W), from cells of slightly less and more volume with the shape and atoms relaxed, at 0 K", "program": "dft", "known_error": "In our tests of r²SCAN on nine mostly stiff crystals without moments, the gap's dE/d ln V was on average 1.0 eV from the measured one and its dE/dP 7 meV per GPa, though a soft crystal's error per GPa can be many times that, and those tests say nothing of a magnet's slopes."}, "notes": ["The slopes leave out spin–orbit coupling, which can change them.", "The remaining notes are on the crystal's structure and ground state.", "The gap in r²SCAN+U may be too narrow, but a U on Mo or W can also open a gap in a crystal that is really a metal.", "The magnetic orders were compared without spin–orbit coupling, which is strong on W, and can change which is lowest.", "r²SCAN+U can choose the wrong magnetic order, or give one to a crystal that really has none.", "A U can give moments to a compound with one d electron that really has none, as it does the metal SrVO₃, and VO₂, whose ions really pair."], "caution": "Some of these results are doubtful; see the notes after them.", "values": {"gap_slope_with_pressure_meV_per_GPa": null, "gap_slope_with_log_volume_eV": null, "least_direct_gap_slope_with_log_volume_eV": null, "log_moment_slope_with_log_volume": null, "hydrostatic_bulk_modulus_GPa": null}, "structure": {"cell": {"a": 8.467, "b": 8.5, "c": 5.923, "beta": 135.49}, "sites": [["Ba", "4g", 0, 0.2512, 0], ["Y", "2c", 0, 0, 0.5], ["W", "2d", 0, 0.5, 0.5], ["O", "4h", 0, 0.2623, 0.5], ["O", "4i", 0.2496, 0, 0.04], ["O", "4i", 0.2832, 0, 0.5416]], "relaxed_in": "r²SCAN+U (U = 3 eV on W)", "starting_structure": "a calculated one from the Alexandria database"}, "ground_state": {"method": "r²SCAN+U", "program": "dft", "energy_above_hull_meV_per_atom": 0, "band_gap_eV": 1.01, "band_gap_with_spin_orbit_eV": 1.0, "magnetic_order": "antiferromagnetic"}, "notes_on_the_results": {"notes": ["Under pressure the cell's shape doesn't follow smoothly, so the numbers that follow may be far off, and don't count as results. With 2% less and more volume (steps of 0.02 in ln V), and the shape and atoms relaxed, in the same magnetic order, the pressure changes by +3.05 and −2.79 GPa, which is a bulk modulus of 146 GPa. Each 1% of volume changes a by 0.38%, b by 0.29% and c by 0.38%, and the angles too. The r²SCAN+U gap changes by −33 meV when squeezed and by +36 meV when stretched, so dE/d ln V is 1.72 eV and dE/dP is −11.8 meV per GPa. The least direct gap changes by −20 meV when squeezed and by +25 meV when stretched, so its dE/d ln V is 1.11 eV and its dE/dP is −7.6 meV per GPa. The integral of the spin density's size, which is 0.11 μB per atom, changes by −0.66% when squeezed and by +0.57% when stretched, so d ln m/d ln V is 0.31.", "Its elastic constants didn't settle whether the structure is mechanically stable, and these results are for it with its symmetry kept.", "The remaining notes are on the crystal's structure and ground state.", "The lowest calculated mixture of competing phases rests on the fitted energy of W, with which that metal's compounds are usually off by 0.1 eV for each of its atoms, and seldom by over 0.3. Alloys and other metal-rich compounds of W are left out in r²SCAN+U, and one of them might lower the mixture."]}, "run_times": {"this_property": ["r²SCAN+U relaxation in a fixed cell, 11 runs (20 atoms, 140 k-points, spin-polarised): from 45 s (1 step) to 4.3 min (9 steps) on 16 vCPUs (AMD EPYC), summing to 28 min.", "r²SCAN+U single point with band energies, 3 runs (20 atoms, 140 k-points, spin-polarised): from 40 s (bands at 37 k-points) to 64 s (bands at 36 k-points) on 16 vCPUs (AMD EPYC), summing to 2.5 min.", "Together these used 8.2 vCPU-hours."]}}